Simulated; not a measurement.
{"formula": "Y6Sn2TeSe3", "space_group": "C2/m", "property": "electric field gradients and quadrupole couplings", "method": {"name": "r²SCAN+rVV10", "program": "dft", "known_error": "In our tests on 74 crystals, 83 quadrupole couplings of various elements lay typically 10% from the measured ones, and within 25% four times in five, though small ones can be far off."}, "notes": ["The gradients are for atoms at rest. Vzz is the tensor's principal value of largest size. A site's number counts its element's sites in the structure's order.", "Spin–orbit coupling is left out, which can move the gradients at and beside Sn and Te. In our tests it moved some heavy elements' by next to nothing, and Bi's in Bi₂Se₃ by over half."], "caution": "Some of these results are doubtful; see the notes after them.", "structure": {"cell": {"a": 18.397, "b": 4.229, "c": 8.462, "beta": 102.87}, "sites": [["Y", "4i", 0.1654, 0, 0.5863], ["Y", "4i", 0.1715, 0, 0.0859], ["Y", "4i", 0.499, 0, 0.7336], ["Sn", "4i", 0.3335, 0, 0.6672], ["Te", "2a", 0, 0, 0], ["Se", "2c", 0, 0, 0.5], ["Se", "4i", 0.3359, 0, 0.1651]], "relaxed_in": "r²SCAN+rVV10", "starting_structure": "a calculated one from the Alexandria database"}, "values": {"sites": {"Y1": {"Vzz_1e21_V_per_m2": 1.15, "asymmetry": 0.23}, "Y2": {"Vzz_1e21_V_per_m2": 3.71, "asymmetry": 0.32}, "Y3": {"Vzz_1e21_V_per_m2": -3.38, "asymmetry": 0.05}, "Sn": {"Vzz_1e21_V_per_m2": 0.25, "asymmetry": 0.2}, "Te": {"Vzz_1e21_V_per_m2": 4.47, "asymmetry": 0.79}, "Se1": {"Vzz_1e21_V_per_m2": -3.62, "asymmetry": 0.5, "Vzz_axis": "at 59° to its shortest bond (to Y)"}, "Se2": {"Vzz_1e21_V_per_m2": -3.78, "asymmetry": 0.17, "Vzz_axis": "at 58° to its shortest bond (to Y)"}}}, "ground_state": {"method": "r²SCAN+rVV10", "program": "dft", "energy_above_hull_meV_per_atom": 31, "magnetic_order": "none"}, "notes_on_the_results": {"notes": ["By Löwdin's projections, Se1's p orbital along the axis of Vzz holds 1.57 electrons, and the two across it 1.56 each on average; Se2's p orbital along the axis of Vzz holds 1.59 electrons, and the two across it 1.57 each on average. These counts move charge from anions to cations, so they compare only between sites with like neighbours, and to about 0.03 electron. In our tests an imbalance of under 0.2 electron followed the gradient poorly.", "At Y1, Y2, Y3, Sn and Te, a coarser mesh of k-points may change the gradient by up to a quarter, or by 0.04 × 10²¹ V/m² where it is small."]}, "run_times": {"this_property": ["r²SCAN+rVV10 single point with electric field gradients, 2 runs (12 atoms): 22 s (288 k-points) and 33 s (648 k-points) on 16 vCPUs (AMD EPYC).", "r²SCAN+rVV10 single point (12 atoms, 288 k-points): 29 s on 16 vCPUs (AMD EPYC).", "Together these used 22 vCPU-minutes."]}}